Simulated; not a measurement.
{"formula": "Pd2SbTe3", "space_group": "P-3m1", "property": "band gap", "method": {"name": "HSE06, without phonons or spin–orbit coupling, but for the values that name the coupling", "program": "dft", "known_error": "In our tests HSE06 closed several narrow gaps, of up to 0.3 eV, and an optical one of 0.75 eV. A zero can also be false where the real crystal has a lower symmetry."}, "notes": ["The calculation keeps the crystal's symmetry, so it could miss a gap that needs orbitals or charges to order, or atoms to pair."], "structure": {"cell": {"a": 8.134, "c": 5.164}, "sites": [["Pd", "1a", 0, 0, 0], ["Pd", "3e", 0.5, 0, 0], ["Sb", "2d", "1/3", "2/3", 0.2816], ["Te", "6i", 0.1716, 0.8284, 0.7393]], "relaxed_in": "r²SCAN", "starting_structure": "a calculated one from the Alexandria database"}, "values": {"band_gap_eV": 0.0, "band_gap_with_spin_orbit_eV": 0.0}, "ground_state": {"method": "r²SCAN", "program": "dft", "energy_above_hull_meV_per_atom": 40, "band_gap_eV": 0.0, "band_gap_with_spin_orbit_eV": 0.0, "magnetic_order": "none"}, "notes_on_the_results": {"notes": ["When HSE06 is made self-consistent with spin–orbit coupling, there is still no gap."]}, "run_times": {"this_property": ["HSE06 single point with band energies (12 atoms, 72 k-points, bands at 7 k-points): 67 s on 16 vCPUs (AMD EPYC).", "HSE06 single point (12 atoms, 72 k-points): 37 s on 16 vCPUs (AMD EPYC).", "r²SCAN+SOC single point with band energies (12 atoms, 112 k-points, with a search for the band edges over many further k-points): 26 s on 16 vCPUs (AMD EPYC).", "HSE06+SOC single point with band energies (12 atoms, 72 k-points, bands at 3 k-points): 5.1 min on 32 vCPUs (AMD EPYC).", "Together these used 3.3 vCPU-hours."]}}